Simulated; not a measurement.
{"formula": "GaAl2N3", "space_group": "Cc", "property": "Pockels effect", "method": {"name": "r²SCAN perturbation theory for χ⁽²⁾, the Raman tensors, the Born charges and the vibrations at Γ, in a clamped cell at 0 K and at low optical frequency", "program": "The DFT code for χ⁽²⁾, the Raman tensors and the refractive indices for the vibrations, the Born charges and the clamped permittivity for the crystal's structure, with our own scripts for combining those by Veithen, Gonze and Ghosez's formula", "known_error": "In our tests on ten bulk crystals with gaps over 1.5 eV in r²SCAN, a main entry was typically 16% from the measured one and 0.6 to 1.3 times it, but three or four times off against films of AlN and GaN, and other entries were rougher."}, "notes": ["r is in Voigt's notation, with x along a, y along b and z normal to both. Symmetry gives the entries that aren't listed, and all change sign in the inverted crystal.", "Each largest value is over all polarisations of the light and directions of the field. The field's sense, which isn't given, is the one that makes r positive, and its parts' signs follow that.", "A field E changes the refractive index n by −n³rE/2.", "The electrons' and the ions' parts are given for the six largest entries only.", "The remaining notes are on the crystal's structure and ground state.", "The gap in r²SCAN is typically 20 to 30% too narrow, by our tests."], "values": {"largest_r_pm_per_V": 0.47, "largest_n3r_pm_per_V": 4.75, "largest_n3r_over_the_permittivity_along_the_field_pm_per_V": 0.55, "of_the_largest_r": {"light_polarised": "at θ = 72° from z and φ = 0° from x", "field": "at θ = 69° from z and φ = 0° from x", "electrons_part_pm_per_V": -0.36, "ions_part_pm_per_V": 0.83, "clamped_permittivity_along_the_field": 8.57, "vibrations_that_give_most": [{"frequency_cm-1": 627, "part_pm_per_V": 0.64, "kinetic_energy": "71% on N and 27% on Al"}]}, "r_pm_per_V": {"r33": -0.44, "r11": 0.34, "r62": -0.33, "r21": -0.32, "r13": 0.24, "r23": 0.24, "r51": 0.23, "r42": 0.22, "r53": -0.01, "r31": 0.0}, "electrons_parts_pm_per_V": {"r33": 0.35, "r11": -0.25, "r62": 0.26, "r21": 0.26, "r13": -0.18, "r23": -0.18}, "ions_parts_pm_per_V": {"r33": -0.79, "r11": 0.59, "r62": -0.58, "r21": -0.58, "r13": 0.42, "r23": 0.42}, "refractive_indices_for_light_polarised": {"at θ = 40° from z and φ = 180° from x": 2.152, "along b": 2.153, "at θ = 50° from z and φ = 0° from x": 2.154}}, "measured": ["Measured on Al2GaN3 (alloy, P63mc): refractive index 2.174 (film, in the basal plane, prism coupling at 632.8 nm).", "Measured on Al2GaN3 (alloy, P63mc): refractive index 2.176 (film, in the basal plane, prism coupling at 632.8 nm)."], "structure": {"cell": {"a": 5.403, "b": 9.359, "c": 5.404, "beta": 109.48}, "sites": [["Ga", "4a", 0, 0.0844, 0], ["Al", "4a", 0, 0.2512, 0.4998], ["Al", "4a", 0.4993, 0.0831, 0.4998], ["N", "4a", 0.3692, 0.4123, 0.118], ["N", "4a", 0.3716, 0.245, 0.6281], ["N", "4a", 0.3837, 0.083, 0.1286]], "relaxed_in": "r²SCAN", "starting_structure": "a calculated one from the Alexandria database"}, "ground_state": {"method": "r²SCAN", "program": "dft", "energy_above_hull_meV_per_atom": 18, "magnetic_order": "none"}, "notes_on_the_results": {"notes": ["The electrons' response keeps r²SCAN's own gap, which is about 3.9 eV on its k-mesh, though a mesh can miss the band edges. The cell is clamped, as above its acoustic resonances, so the part that a piezoelectric strain adds is left out.", "The product n³r is largest for about the same light and field as r.", "The ratio of n³r to the clamped permittivity along the field is largest for about the same light and field as r.", "The structure was relaxed with older ones. The vibrations and the Born charges have the older ones too.", "The remaining notes are on the crystal's structure and ground state.", "Another structure of this formula, one from the Materials Project in space group Cm, lies 12 meV per atom below the crystal."]}, "run_times": {"this_property": ["r²SCAN DFPT Γ-point phonons, permittivity and Born charges with their ground state (12 atoms, 80 k-points, further k-points of its own for the field's response): 26 s on 16 vCPUs (AMD EPYC).", "r²SCAN DFPT Raman tensors and χ⁽²⁾ with their ground state (12 atoms, 3×3×3 k-mesh, further k-points of its own for the field's response): 2.5 min on 16 vCPUs (Intel Xeon).", "Together these used 46 vCPU-minutes."]}}